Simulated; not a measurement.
{"formula": "Fr2RbMnO4", "space_group": "Imm2", "property": "effective masses", "method": {"name": "r²SCAN+U without spin–orbit coupling or phonons, as the bare bands' conductivity masses, averaged over each edge's carriers at 300 K", "program": "The DFT code and BoltzTraP2 26.3.1"}, "notes": ["A carrier's mass is the harmonic mean over directions.", "The distance to the next band is the least at one k-point, among the states within 0.1 eV of the edge.", "The masses are averaged over magnetic domains.", "The moments are held in their order, which a real crystal may have lost at 300 K. Another order, even of nearly the same energy, can halve or double a heavy mass.", "These masses can depend strongly on the U, and with the same U two codes differed by a quarter in one of our tests. Real carriers in such a crystal may hop as small polarons, which are left out.", "The remaining notes are on the crystal's structure and ground state.", "Nearly all the compounds of Fr from which the hull is built are copies of like elements' compounds, so a missing competing phase is likelier than usual.", "In our tests on oxides, the gap in r²SCAN with a U missed measured ones by 0.5 eV on average, and was about as often too wide as too narrow.", "r²SCAN+U can choose the wrong magnetic order, or give one to a crystal that really has none."], "caution": "Some of these results are doubtful; see the notes after them.", "structure": {"cell": {"a": 6.461, "b": 8.625, "c": 6.847}, "sites": [["Fr", "4d", 0, 0.2438, 0], ["Rb", "2a", 0, 0, 0.5222], ["Mn", "2b", 0, 0.5, 0.4439], ["O", "4c", 0.2879, 0, 0.7972], ["O", "4d", 0, 0.336, 0.5804]], "relaxed_in": "r²SCAN+U (U = 1.7 eV on Mn)", "starting_structure": "a guess, made by putting other elements into another crystal's structure, with its cell estimated from like compounds, by learned potentials and a fit to DFT's volumes"}, "values": {"electron_mass_mₑ": 3.9, "electron_masses_by_direction_mₑ": {"along b": 2.4, "along a": 5.6, "along c": 5.9}, "electron_density_of_states_mass_mₑ": 4.4, "effective_density_of_conduction_states_at_300_K_per_cm3": 2.3e+20, "distance_to_the_next_conduction_band_of_its_spin_eV": 0.1, "hole_mass_mₑ": 21, "hole_masses_by_direction_mₑ": {"along b": 16, "along c": 23, "along a": 26}, "hole_density_of_states_mass_mₑ": 16, "effective_density_of_valence_states_at_300_K_per_cm3": 1.7e+21, "distance_to_the_next_valence_band_of_its_spin_eV": 0.01}, "ground_state": {"method": "r²SCAN+U", "program": "dft", "energy_above_hull_meV_per_atom": 17, "magnetic_order": "antiferromagnetic", "kind_of_order_is_decided_in_this_method": false}, "notes_on_the_results": {"notes": ["The magnetic cell is twice as large as the crystal's primitive cell. That folds the bands, so the next band can be the same one, brought from another wavevector.", "The remaining notes are on the crystal's structure and ground state.", "The magnetic order is undecided, since the lowest states are too close to rank with confidence.", "The gap depends on the order: in r²SCAN+U and on the same k-points, another state, with a net moment of 2.0 μB per formula unit, has a gap that is 0.18 eV narrower."], "on_the_method": {"known_error": "We have no test on magnets or on bands as narrow as its electrons' and holes', whose masses depend strongly on the functional and the U, and whose real carriers often hop as small polarons."}}, "run_times": {"this_property": ["r²SCAN+U single point with band energies, 5 runs (16 atoms, 96 k-points, spin-polarised): from 82 s (bands at 44 k-points) to 9.0 min (bands at 320 k-points) on 16 vCPUs (Intel Xeon), summing to 27 min.", "BoltzTraP2, band interpolation and Boltzmann transport (16 atoms, 12 bands, 423 irreducible k-points): 5 s on 4 vCPUs (AMD EPYC).", "Together these used 7.2 vCPU-hours."]}}